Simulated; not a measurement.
{"formula": "Zn5In2S8", "space_group": "I-4m2", "property": "refractive index and optical absorption", "method": {"name": "r²SCAN by independent particles, moved to HSE06's gap, without excitons, local fields, phonons or spin–orbit coupling", "program": "dft", "known_error": "In our tests on 54 crystals with direct gaps over 1.2 eV, it missed the refractive index measured below the gap by 3% on average, while Abbe numbers were about a quarter too high, and absorption near the edge was often only half the measured."}, "notes": ["The onsets share the error of HSE06's gap. In our tests on 150 semiconductors to which it gave 1 to 4 eV, HSE06 missed the measured gap by 0.3 eV on average, and was up to about 1 eV too narrow in ionic ones.", "The remaining notes are on the crystal's structure and ground state.", "The gap in r²SCAN is typically 20 to 30% too narrow, by our tests."], "values": {"refractive_index_at_long_wavelengths": 2.33, "electronic_permittivity": 5.43, "refractive_index_at_589_nm": 2.45, "refractive_index_at_589_nm_by_polarisation": {"across c": 2.46, "along c": 2.44}, "birefringence_at_long_wavelengths": 0.011, "birefringence_at_589_nm": 0.015, "abbe_number": null, "onset_of_direct_absorption_at_1_per_μm_eV": 2.71, "onset_above_band_gap_eV": 0.08, "onset_of_direct_absorption_at_10_per_μm_eV": 3.92, "direct_absorption_at_589_nm_per_μm": 0, "efficiency_of_an_ideal_solar_cell_0.5_μm_thick_by_direct_absorption_percent": 8.4}, "structure": {"cell": {"a": 7.689, "c": 10.97}, "sites": [["Zn", "2a", 0, 0, 0], ["Zn", "8h", 0.2386, 0.7386, 0.25], ["In", "4f", 0, 0.5, 0.0112], ["S", "8i", 0.2282, 0, 0.6255], ["S", "8i", 0.2428, 0, 0.1299]], "relaxed_in": "r²SCAN", "starting_structure": "a calculated one, made by putting other elements into a structure from the Materials Project or the Crystallography Open Database and relaxing it with the learned potential PET-OMat"}, "ground_state": {"method": "r²SCAN", "program": "dft", "energy_above_hull_meV_per_atom": 27, "magnetic_order": "none"}, "notes_on_the_results": {"notes": ["Every transition is moved up by 0.62 eV, which makes the least direct gap 2.63 eV, as in HSE06. That is also its band gap.", "The transition across r²SCAN's least direct gap, at Γ, is allowed: its Kane energy 2|p|²/m is 1.80 eV, as a mean over polarisations (0.00 across c and 5.4 along c). Another strong transition lies only 0.06 eV higher, and isn't counted.", "The polarisations' onsets lie close together: their spread, from where one reaches 1 per μm to where all do, is 0.05 eV.", "Up to 10 eV, the mean ε₂, smoothed by 0.1 eV, has peaks of 12 at 6.8 eV and 8.9 at 8.4 eV.", "The mean index rises by 0.1215 from 656 to 486 nm, for an Abbe number of 12.0, which doesn't count, since the crystal absorbs at or near those wavelengths.", "Sunlight (AM1.5G) offers 4.7 mA/cm² above the band gap of 2.63 eV, of which a film 500 nm thick on a mirror, with no reflection at its front, absorbs 3.9. With only the radiative loss of a perfect absorber with that gap, a film's efficiency would be 8.4%."]}, "run_times": {"this_property": ["HSE06 single point with band energies (15 atoms, 3×3×3 k-mesh, bands at 3 k-points): 44 s on 16 vCPUs (AMD EPYC).", "r²SCAN single point with independent-particle optics, 2 runs (15 atoms, 75 k-points): 43 s (1 k-point for the optics, 25 empty bands) and 4.3 min (62 empty bands, k·p interpolation between the k-points) on 4 vCPUs (AMD EPYC).", "Together these used 32 vCPU-minutes."]}}